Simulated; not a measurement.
{"material": "amorphous SiO₂/largely crystalline HfO₂ with an oxide layer of 75% Be and 25% In", "family": "dipole layers between amorphous silica and largely crystalline hafnia", "design": {"dopant": "In", "codopant": "Be", "share": 75}, "added_cations_1e14_per_cm2": {"Be": 5.44, "In": 1.81}, "method": "Learned potentials made this structure. NEP89 quenched the two films, and PET-MAD relaxed them, and then, with every mass set to 25 u, melted the middle of the stack at 5000 K, held it at 3200 K for 4.5 ps, cooled it to 1400 K in 9 ps and then to 100 K, and relaxed it. r²SCAN at 500 eV (PAW, Γ point, dipole correction) then relaxed it for up to 12 steps, towards 0.12 eV/Å. Atoms tagged 0 stayed where the potentials put them, and those tagged 2 moved as one body. The undoped stacks' and crystalline oxides' values were calculated beforehand in the DFT code, with the same PAW files. A threshold shift is the vacuum step of a blank, which is the same stack with a layer of HfO₂, less this stack's.", "check_against_measurements": "This method missed its check: for six elements, differences between mean shifts were 0.32 V off, where 0.25 was allowed and predicting no change gives 0.44. That supports a large change's direction, and not its size. The other quantities are unchecked. No measured shift was compared for Be. No measured shift was compared for In.", "limits": "There is no silicon channel, gate metal or fixed charge, and the layer was put at the interface by hand. The potentials have no explicit long-range electrostatics. PET-MAD's energies favour large dipoles more than r²SCAN's do, so it probably exaggerates differences between layers. The slab's free faces can set its gap. The melt's height is fixed by an assumed volume for each oxide, which the added thickness mostly repeats.", "note": "This is one small glass. Its step scatters from glass to glass by 0.6 to 1.2 V, depending on the layer, so only the mean of many is a prediction. A state's shares are as the DFT code divides it among the atoms, and another division would give other shares.", "zero_of_the_shifts": "The blank only adds HfO₂ to HfO₂, which should shift nothing, yet its vacuum step lies 0.26 ± 0.05 V from that of the stack with no layer, for an unknown cause. So the zero of these shifts is unsure by about that much, and those from the blank were mostly more negative than the measured ones.", "threshold_shift_of_all_cells_V": {"mean": 0.143, "standard_error": 0.076, "cells": 128, "mean_from_the_stack_with_no_layer": 0.407}, "r2SCAN": {"vacuum_step_hafnia_less_silica_eV": -1.649, "slab_gap_eV": 3.186, "highest_filled_state_shares": {"O": 0.94, "Si": 0.03, "Hf": 0.01, "Be": 0.02, "In": 0.0}, "lowest_empty_state_shares": {"O": 0.46, "Si": 0.01, "Hf": 0.17, "Be": 0.03, "In": 0.32}, "threshold_shift_V": 0.915, "largest_force_left_eV_per_angstrom": 0.098, "dopants": {"Be": {"effective_coordination_number": 3.36, "oxygen_bond_angstrom": 1.618, "share_of_its_oxygens_on_Si": 0.41, "share_of_its_oxygens_on_Hf": 0.65}, "In": {"effective_coordination_number": 4.37, "oxygen_bond_angstrom": 2.118, "share_of_its_oxygens_on_Si": 0.38, "share_of_its_oxygens_on_Hf": 0.5}}, "Si_O_Si_bridges": 43, "oxygens_on_one_Si": 10, "O_O_bonds": 0}, "structure_from_the_learned_potentials": {"cell_angstrom": [10.5, 10.5, 28.0], "elements": "O O Si O O O O O O O Si O O O Si Si O O Si Si O O Si Si O O Si O Si Si O Si Si Si Si Si O Si Si O Si O Si O O O O O Si O O O O O O Si O O O O O O O Si O O Si O O O O O O Hf Hf Hf O O O Hf O O O O O Hf O O O Hf Hf Hf O O O Hf O O O O O Hf O O O O O O O Hf O O O O Hf O Hf O O Hf Hf O O O Hf O O O O O Hf O Hf Hf Hf Hf O Hf O O O Hf O Hf Be In Be O O O O In O Be O O Be Be O Be O", "tags": "10100010110100101111011010000011100011111111101011110000100000100001011122112221211122111112122221211212212122121111121221112222222111121112222111111111111111111", "positions_angstrom": [[8.509, 8.597, 10.087], [10.096, 2.97, 6.104], [1.03, 10.303, 11.524], [10.276, 7.886, 8.227], [8.275, 9.634, 7.584], [0.673, 5.413, 7.346], [8.201, 5.045, 10.411], [6.567, 9.819, 5.439], [1.114, 6.395, 9.763], [0.818, 1.36, 12.058], [7.968, 6.648, 6.453], [6.216, 7.776, 14.457], [10.433, 0.871, 7.649], [6.603, 4.826, 8.445], [7.791, 7.592, 14.098], [10.237, 1.318, 6.094], [4.297, 3.434, 12.868], [7.647, 5.636, 17.179], [8.049, 1.669, 11.974], [1.754, 5.161, 10.56], [8.426, 7.992, 5.597], [3.958, 1.88, 11.01], [5.168, 2.728, 11.736], [3.906, 7.888, 8.003], [2.89, 6.09, 11.382], [9.047, 0.356, 5.47], [1.273, 0.52, 8.48], [5.052, 3.951, 6.624], [8.095, 9.594, 5.971], [8.754, 8.41, 8.536], [5.849, 3.737, 10.68], [4.283, 7.014, 10.971], [3.182, 2.546, 9.746], [2.573, 0.771, 5.94], [4.541, 2.48, 7.074], [5.128, 10.182, 6.104], [2.269, 9.604, 12.254], [0.12, 2.206, 13.297], [8.693, 9.222, 11.556], [8.039, 8.248, 12.65], [6.594, 5.014, 10.056], [4.426, 7.646, 12.473], [4.606, 3.887, 14.396], [2.778, 4.098, 9.934], [1.032, 6.629, 13.959], [2.347, 10.496, 7.375], [6.48, 1.949, 12.302], [4.578, 6.407, 7.854], [9.386, 3.929, 10.133], [0.337, 4.336, 10.804], [5.686, 6.255, 10.601], [8.77, 2.581, 10.822], [7.896, 7.128, 8.022], [5.435, 1.147, 6.786], [3.135, 2.264, 6.278], [9.962, 4.317, 7.066], [7.967, 0.144, 11.47], [4.354, 2.448, 8.681], [2.32, 7.533, 7.764], [6.473, 6.124, 6.096], [8.878, 5.3, 6.343], [1.109, 0.936, 5.259], [4.026, 8.046, 9.679], [0.96, 6.769, 8.24], [9.624, 3.639, 8.513], [4.681, 8.892, 6.99], [5.628, 5.337, 7.247], [1.855, 1.884, 9.143], [3.78, 10.468, 5.18], [10.231, 9.42, 11.96], [0.151, 3.825, 13.357], [1.043, 10.168, 9.855], [5.783, 5.722, 20.809], [7.038, 2.22, 22.39], [10.288, 5.345, 14.623], [5.97, 2.28, 18.718], [8.506, 5.724, 20.996], [5.784, 2.221, 20.808], [5.746, 0.472, 22.765], [3.45, 7.446, 17.384], [5.744, 7.477, 22.765], [9.889, 7.655, 18.943], [1.94, 0.513, 18.996], [2.253, 5.79, 17.033], [0.491, 3.973, 22.757], [9.622, 7.473, 21.284], [3.446, 0.612, 15.42], [7.239, 0.656, 18.983], [1.817, 2.064, 16.915], [3.365, 0.444, 17.484], [8.535, 3.763, 17.416], [7.04, 9.219, 22.39], [7.152, 2.385, 16.97], [3.258, 2.224, 21.005], [5.787, 9.218, 20.807], [9.621, 3.973, 21.282], [0.492, 0.472, 22.758], [10.202, 6.263, 16.8], [8.508, 9.222, 20.997], [4.615, 4.041, 19.152], [6.69, 0.264, 15.346], [4.37, 7.476, 21.295], [8.508, 6.151, 14.229], [8.188, 7.471, 22.814], [2.933, 3.973, 22.817], [4.622, 7.498, 19.105], [5.745, 3.975, 22.766], [8.148, 9.6, 17.41], [8.185, 3.973, 22.809], [1.783, 9.222, 22.39], [1.861, 3.934, 18.721], [0.491, 7.473, 22.758], [4.435, 2.216, 17.411], [0.851, 1.747, 14.706], [6.07, 5.713, 18.683], [3.732, 7.896, 15.04], [0.704, 2.146, 18.691], [0.534, 5.717, 20.801], [7.127, 7.552, 18.712], [1.784, 5.72, 22.389], [7.04, 5.723, 22.39], [1.955, 7.393, 18.953], [4.684, 0.398, 19.173], [7.146, 3.944, 18.994], [9.621, 0.474, 21.284], [3.256, 9.225, 21.005], [2.932, 0.473, 22.82], [3.257, 5.724, 21.003], [0.531, 2.221, 20.803], [8.187, 0.471, 22.812], [4.372, 0.474, 21.296], [9.866, 4.002, 18.996], [8.623, 7.43, 17.297], [0.931, 9.185, 18.813], [6.194, 9.39, 18.756], [4.373, 3.975, 21.293], [4.722, 5.699, 17.204], [3.397, 4.043, 17.368], [5.819, 2.982, 14.908], [0.533, 9.218, 20.803], [8.504, 2.222, 20.996], [1.785, 2.222, 22.389], [2.93, 7.473, 22.818], [0.808, 5.752, 18.495], [2.466, 1.932, 15.315], [2.432, 7.854, 13.27], [4.892, 6.942, 14.122], [2.198, 9.177, 17.218], [10.063, 3.796, 15.998], [9.695, 1.793, 17.321], [4.871, 9.307, 17.168], [4.939, 9.632, 15.011], [3.25, 3.447, 15.304], [0.198, 2.323, 16.06], [4.795, 5.46, 14.365], [9.917, 0.254, 19.171], [8.653, 0.447, 18.219], [6.499, 1.872, 15.624], [8.452, 8.466, 15.356], [7.774, 9.796, 15.901], [9.016, 1.768, 13.292]]}, "structure_after_r2SCAN": {"cell_angstrom": [10.5, 10.5, 28.0], "elements": "O O Si O O O O O O O Si O O O Si Si O O Si Si O O Si Si O O Si O Si Si O Si Si Si Si Si O Si Si O Si O Si O O O O O Si O O O O O O Si O O O O O O O Si O O Si O O O O O O Hf Hf Hf O O O Hf O O O O O Hf O O O Hf Hf Hf O O O Hf O O O O O Hf O O O O O O O Hf O O O O Hf O Hf O O Hf Hf O O O Hf O O O O O Hf O Hf Hf Hf Hf O Hf O O O Hf O Hf Be In Be O O O O In O Be O O Be Be O Be O", "tags": "10100010110100101111011010000011100011111111101011110000100000100001011122112221211122111112122221211212212122121111121221112222222111121112222111111111111111111", "positions_angstrom": [[8.536, 8.607, 10.081], [10.096, 2.97, 6.104], [1.06, 10.32, 11.496], [10.276, 7.886, 8.227], [8.275, 9.634, 7.584], [0.673, 5.413, 7.346], [8.225, 5.066, 10.402], [6.567, 9.819, 5.439], [1.148, 6.398, 9.759], [0.822, 1.384, 11.993], [7.968, 6.648, 6.453], [6.264, 7.824, 14.407], [10.433, 0.871, 7.649], [6.603, 4.826, 8.445], [7.829, 7.619, 14.036], [10.237, 1.318, 6.094], [4.356, 3.458, 12.794], [7.782, 5.724, 17.076], [8.097, 1.689, 11.97], [1.784, 5.168, 10.561], [8.426, 7.992, 5.597], [3.992, 1.844, 11.0], [5.218, 2.696, 11.692], [3.906, 7.888, 8.003], [2.922, 6.11, 11.372], [9.047, 0.356, 5.47], [1.273, 0.52, 8.48], [5.052, 3.951, 6.624], [8.095, 9.594, 5.971], [8.754, 8.41, 8.536], [5.916, 3.689, 10.641], [4.314, 7.02, 10.955], [3.196, 2.529, 9.756], [2.573, 0.771, 5.94], [4.541, 2.48, 7.074], [5.128, 10.182, 6.104], [2.325, 9.671, 12.222], [0.17, 2.249, 13.24], [8.754, 9.236, 11.535], [8.057, 8.258, 12.587], [6.619, 5.004, 10.05], [4.477, 7.694, 12.434], [4.683, 3.962, 14.295], [2.807, 4.08, 9.98], [1.081, 6.687, 13.871], [2.347, 10.496, 7.375], [6.516, 1.916, 12.289], [4.578, 6.407, 7.854], [9.406, 3.948, 10.125], [0.36, 4.351, 10.778], [5.699, 6.227, 10.605], [8.797, 2.612, 10.827], [7.896, 7.128, 8.022], [5.435, 1.147, 6.786], [3.135, 2.264, 6.278], [9.962, 4.317, 7.066], [8.071, 0.174, 11.451], [4.354, 2.448, 8.681], [2.32, 7.533, 7.764], [6.473, 6.124, 6.096], [8.878, 5.3, 6.343], [1.109, 0.936, 5.259], [4.051, 8.049, 9.67], [0.96, 6.769, 8.24], [9.624, 3.639, 8.513], [4.681, 8.892, 6.99], [5.628, 5.337, 7.247], [1.863, 1.877, 9.155], [3.78, 10.468, 5.18], [10.291, 9.404, 11.967], [0.203, 3.868, 13.278], [1.042, 10.151, 9.838], [5.93, 5.821, 20.677], [7.185, 2.319, 22.259], [10.352, 5.406, 14.534], [6.102, 2.372, 18.586], [8.653, 5.823, 20.864], [5.93, 2.319, 20.676], [5.893, 0.57, 22.633], [3.563, 7.536, 17.253], [5.891, 7.576, 22.633], [10.017, 7.731, 18.829], [2.071, 0.606, 18.883], [2.373, 5.878, 16.916], [0.638, 4.071, 22.625], [9.769, 7.571, 21.152], [3.557, 0.705, 15.302], [7.378, 0.755, 18.854], [1.925, 2.145, 16.802], [3.488, 0.535, 17.368], [8.655, 3.85, 17.316], [7.187, 9.318, 22.259], [7.27, 2.486, 16.837], [3.405, 2.322, 20.873], [5.933, 9.316, 20.675], [9.767, 4.071, 21.151], [0.639, 0.57, 22.626], [10.318, 6.362, 16.671], [8.655, 9.32, 20.865], [4.753, 4.141, 19.019], [6.802, 0.359, 15.226], [4.517, 7.574, 21.163], [8.548, 6.177, 14.172], [8.334, 7.569, 22.682], [3.079, 4.071, 22.685], [4.758, 7.596, 18.969], [5.891, 4.073, 22.634], [8.309, 9.715, 17.277], [8.332, 4.071, 22.677], [1.93, 9.32, 22.258], [1.992, 4.021, 18.6], [0.637, 7.571, 22.626], [4.551, 2.305, 17.3], [0.946, 1.806, 14.622], [6.198, 5.814, 18.545], [3.802, 7.974, 14.974], [0.835, 2.24, 18.574], [0.681, 5.815, 20.669], [7.254, 7.656, 18.572], [1.931, 5.819, 22.257], [7.186, 5.821, 22.258], [2.074, 7.493, 18.819], [4.817, 0.487, 19.043], [7.28, 4.031, 18.881], [9.768, 0.572, 21.153], [3.402, 9.324, 20.873], [3.078, 0.572, 22.688], [3.403, 5.823, 20.871], [0.678, 2.319, 20.671], [8.334, 0.57, 22.68], [4.519, 0.572, 21.164], [9.996, 4.094, 18.887], [8.75, 7.528, 17.176], [1.05, 9.283, 18.684], [6.326, 9.491, 18.625], [4.519, 4.074, 21.162], [4.852, 5.791, 17.072], [3.522, 4.141, 17.251], [5.92, 3.094, 14.812], [0.68, 9.316, 20.671], [8.651, 2.32, 20.864], [1.932, 2.321, 22.257], [3.077, 7.571, 22.686], [0.934, 5.844, 18.37], [2.572, 2.013, 15.212], [2.49, 7.915, 13.219], [4.939, 7.018, 14.041], [2.32, 9.278, 17.099], [10.225, 3.888, 15.935], [9.805, 1.876, 17.216], [5.004, 9.406, 17.038], [5.041, 9.721, 14.887], [3.337, 3.522, 15.206], [0.325, 2.405, 15.973], [4.831, 5.534, 14.241], [10.046, 0.349, 19.05], [8.794, 0.55, 18.086], [6.618, 1.964, 15.496], [8.515, 8.527, 15.245], [7.889, 9.896, 15.779], [9.064, 1.815, 13.29]]}, "run_times": ["melt and quench of 2 cells with the learned potential PET-MAD, 64 runs (161 atoms): 4,097 to 6,039 s each on 4 vCPUs (AMD EPYC).", "r²SCAN relaxation, 128 runs (161 atoms): 120 to 942 s each on 16 vCPUs (AMD EPYC, Intel Xeon).", "HSE06 single point, 4 runs (161 atoms): 430 to 622 s each on 16 vCPUs (AMD EPYC)."]}